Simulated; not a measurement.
{"property": "capture of carriers at a defect's level", "host": "wurtzite AlN", "formula": "AlN", "space_group": "P6_3mc", "defect": "Be on a site of Al next to Li on a site of Al", "symbol": "Be_Al–Li_Al", "level": "(+1/0)", "method": "Every value is calculated by DFT, and not measured, in our plane-wave PAW DFT code. Each is under its method's name: the screened hybrid HSE06; DD-r²SCAN, which is r²SCAN with a share of 1/ε∞ = 0.236 of unscreened exact exchange; the middle-range hybrid HISS; or plain r²SCAN, whose gap is too narrow. The cell has 160 sites, on r²SCAN's lattice, with one mean-value k-point and smooth cutoffs centred on 480 eV (HSE06 and HISS) and 510 eV (DD-r²SCAN and r²SCAN). Each charge's start came from a search of many sites, shapes and spins in r²SCAN and HSE06, on an earlier build. HSE06 relaxed those starts. To find two states that a downhill path joins, one charge's structure is then given the other charge and relaxed. Each method relaxed both states at those spins, and followed each along the line through the minima, with closed shells kept unpolarised. Lower electronic states were searched for at both minima's structures, and not at the other points. The points take a looser SCF tolerance than the default, which moved a test's energy by under 0.2 meV. Where the carrier leaves its orbital on the defect, the difference of the two curves is extended as a straight line. Levels have Kumagai and Oba's correction (Phys. Rev. B 89, 195205), and count from that method's own band edges. The ions beyond the cell are added, as a second vibration that a point charge displaces, to the relaxation energies, Huang–Rhys factors, light, barriers and cross-sections. Cross-sections follow Alkauskas, Yan and Van de Walle (Phys. Rev. B 90, 075202), on each method's anharmonic curves. All take HSE06's electron–phonon coupling with the bands within 26 meV of the edge, uncorrected for the cell's charge, and a point charge's Sommerfeld factor at HSE06's harmonic mean mass. That analysis is by our own code. There is no spin–orbit coupling, dispersion term, vibrational entropy or narrowing of the gap by vibrations.", "lab_check": {"result": "This kind missed most of the marks that were set before it was compared with measurements. Only its levels passed. The figures are HSE06's, mostly for Si, Ge and GaN, and no gate oxide or silicon nitride was checked.", "levels": "Passed in HSE06 and DD-r²SCAN, and missed in the other two. 55 of 57 were found, and missed by 0.13 eV on average (10% of the gap), and by up to 0.67. DD-r²SCAN's missed by 0.13, HISS's by 0.18 and r²SCAN's by 0.28. Differences within a host missed by 0.14 eV, which is 90% of their mean size, though those over 0.2 eV had the right sign in 93% of pairs. The only three in oxides (Ga₂O₃ and ZnO) were all about 0.4 eV too shallow (34 to 71% of their depth). HSE06's gaps of GaN and AlN are 8% too narrow, and the other hybrids' 5 to 16% too wide. Oxides' gaps may be further off.", "relaxation_energies": "Missed. 20 were too large by 0.17 eV on average (53% of the measured mean), as an offset and not a factor, and the other hybrids' were larger still. In GaN about 0.07 eV of that comes from how the measured ones are defined. Changes within a host were good to 28%, and those over 0.1 eV had the right sign in 96% of pairs. Ten phonon energies were 37% too low, largely as they leave out the ions beyond the cell.", "light": "Missed. All 16 energies were too low, by 0.45 eV on average (17%; DD-r²SCAN's missed by 12% and HISS's by 11%) and by up to 1.3 in ZnO, though changes over 0.2 eV within a host all had the right sign. Ten widths in GaN were within 11% on average, but their order was unreliable.", "cross_sections": "Missed badly. 30 of 44 got a value. The 16 that release under three times their relaxation energy were off by a median factor of 10, and by up to 10⁵. The other 14 were off by a median factor of about 6,000, and by up to 10¹⁰ or more, nearly all too low, as were all 7 at attractive centres.", "barriers": "Missed. The cross-sections' own had a value for only 11, which missed by 0.02 eV on average, or as much as their size. Of the 16 classical barriers on the curves, 8 were under 0.1 eV, and the rest were 0.12 to 2.3 eV. So a high barrier or a small cross-section here doesn't show that the real capture is slow."}, "known_error": "A random sample, of 69 levels of 25 defects, was repeated in HSE06 in a cell about twice as large, at one k-point. In gaps over 2 eV the levels moved by 0.3% of the gap on average, the relaxation energies by 1.5% of their mean and the barriers by 5% of theirs. In narrower gaps those were 1.3%, 7% and 27%, the last mostly in a few cases. Cross-sections typically moved under twofold, but at worst by over 10⁵ (in Ge). By the later, fuller set of those repeats, about one in nine distances between the minima, and one in seven Huang–Rhys factors, moved by 10% or more. Searching 26 crossings in all coordinates changed their barriers by about 20% of their mean, and lowered 5 by over 0.1 eV. In a small cell, VASP's HSE06 repeated 172 sums of the two relaxation energies to 0.3% of their mean in the wider gaps, and to 0.5% in the narrower. In one more it ended in another electronic state, and was 55% higher. A barrier that rests on an extended curve is rough. Searching 61 defects again, with three times the random moves, found a lower state at 7 of their 183 stable charges (4%).", "definitions": "Q is the mass-weighted distance along the straight line from the higher charge's minimum (x = 0) to the lower's (x = 1). A charge's relaxation energy is its energy at the other's structure above its own minimum. Its phonon energy is from the cell's curvature along Q about that minimum, and its Huang–Rhys factor counts the phonons in its relaxation. A barrier on the curves is the least classical energy at which the two states meet, with the carrier at its band's edge. Tunnelling or a crossing off the line can make a real activation energy far lower, and a repulsive centre's field adds to it. Marcus's is (released − λ)²/4λ, for the mean relaxation energy λ, where the two are within twofold. A capture is inverted if it releases more than the final charge's relaxation energy. Light's energies are vertical ones, between the level and that band's edge. They're given where they lie in the gap and both charges keep the carrier on the defect, and don't show that it glows. A width is at half height, for a Gaussian. It takes one vibration along the line for all those in the cell, and so is narrower than they would give wherever soft and stiff ones both take part. A cross-section is for direct capture by many phonons alone, into one final structure, and is the coefficient over √(3kT/m), with the density-of-states mass. It leaves out capture through excited or hydrogen-like states, other vibrations, Auger capture and light, so a real one can be far larger. The carrier is taken to be in its band, though many oxides trap holes by themselves. A host's atom between the sites, with an empty site beside it, has sometimes just swung aside by about 1 Å, with its bonds whole. A small v is a vacancy.", "notes_with_values_in_HSE06_unless_they_name_another_method": ["Some of these results are doubtful; see the notes after them."], "band_gap_eV": {"HSE06": 5.59, "DD-r²SCAN": 6.65, "HISS": 6.62, "r²SCAN": 4.91}, "level_above_valence_band_eV": {"HSE06": 0.35, "DD-r²SCAN": 0.9, "HISS": 0.84, "r²SCAN": -0.07}, "distance_between_the_minima_u½Å": {"HSE06": 2.14, "DD-r²SCAN": 2.22, "HISS": 2.27, "r²SCAN": 2.01}, "longest_move_of_an_atom_Å": {"HSE06": 0.48, "DD-r²SCAN": 0.5, "HISS": 0.5, "r²SCAN": 0.44}, "part_of_each_relaxation_energy_from_ions_beyond_the_cell_eV": 0.2, "states": [{"charge": 1, "net_spin_μB": 2, "structure_in_HSE06": "One Li lies on a 4-fold site of Al, with 4 N at 1.96 to 2.21 Å. One Be lies 0.43 Å from a 4-fold site of Al, with 3 N at 1.68 to 1.69 Å. Those two atoms are 3.14 Å apart.", "relaxation_is_a_rough_one_from_an_extended_curve_in": "HSE06 and r²SCAN", "relaxation_energy_eV": {"HSE06": 0.95, "DD-r²SCAN": 0.97, "HISS": 1.07, "r²SCAN": 0.38}, "phonon_energy_meV": {"HSE06": 44, "DD-r²SCAN": 46, "HISS": 47, "r²SCAN": 40}, "Huang_Rhys_factor": {"HSE06": 19.0, "DD-r²SCAN": 18.0, "HISS": 20.0, "r²SCAN": 6.2}}, {"charge": 0, "net_spin_μB": 3, "structure_in_HSE06": "One Li lies on a 4-fold site of Al, with 4 N at 1.97 to 2.23 Å. One Be lies on a 4-fold site of Al, with 4 N at 1.79 to 1.82 Å. Those two atoms are 3.08 Å apart.", "relaxation_is_a_rough_one_from_an_extended_curve_in": "HSE06, DD-r²SCAN and HISS", "relaxation_energy_eV": {"HSE06": 1.4, "DD-r²SCAN": 1.5, "HISS": 1.49, "r²SCAN": 0.71}, "phonon_energy_meV": {"HSE06": 68, "DD-r²SCAN": 67, "HISS": 67, "r²SCAN": 66}, "Huang_Rhys_factor": {"HSE06": 19.0, "DD-r²SCAN": 21.0, "HISS": 21.0, "r²SCAN": 9.4}}], "electron_capture": {"reaction": "Be_Al–Li_Al(+1) + e⁻ → Be_Al–Li_Al(0)", "centre": "attractive", "energy_released_eV": {"HSE06": 5.25, "DD-r²SCAN": 5.74, "HISS": 5.78, "r²SCAN": 4.97}, "barrier_rests_on_an_extended_curve_in": "HSE06, DD-r²SCAN and HISS", "barrier_on_the_curves_eV": {"HSE06": "over 2.5", "DD-r²SCAN": "over 2.5", "HISS": "over 2.5", "r²SCAN": "not found, as the level stops moving"}, "Marcus's_barrier_eV": {"HSE06": "over 2.5", "DD-r²SCAN": "over 2.5", "HISS": "over 2.5", "r²SCAN": "over 2.5"}, "emitted_light_eV": {"r²SCAN": 4.27}, "no_cross_section": "No usable electron–phonon coupling was obtained."}, "hole_capture": {"reaction": "Be_Al–Li_Al(0) + h⁺ → Be_Al–Li_Al(+1)", "centre": "neutral", "energy_released_eV": {"HSE06": 0.35, "DD-r²SCAN": 0.9, "HISS": 0.84, "r²SCAN": -0.07}, "barrier_rests_on_an_extended_curve_in": "DD-r²SCAN and r²SCAN", "barrier_on_the_curves_eV": {"DD-r²SCAN": 0.03, "HISS": 0.09, "r²SCAN": "0.2 to 0.3, by where the extension begins"}, "Marcus's_barrier_eV": {"HSE06": 0.15, "DD-r²SCAN": 0.02, "HISS": 0.04, "r²SCAN": 0.17}, "absorbed_light_that_frees_the_carrier_eV": {"r²SCAN": 0.64}, "no_cross_section": "No usable electron–phonon coupling was obtained."}, "agreement_between_methods": {"the_level_lies": {"in the gap's lower half": "HSE06, DD-r²SCAN and HISS", "outside the gap": "r²SCAN"}, "the_lower_barrier_on_the_curves_is": {"the hole's": "HSE06, DD-r²SCAN and HISS"}, "the_electron's_capture_is": {"inverted": "HSE06, DD-r²SCAN, HISS and r²SCAN"}, "the_hole's_capture_is": {"not inverted": "HSE06, DD-r²SCAN, HISS and r²SCAN"}, "range_of_λ_among_the_hybrids_as_percent_of_its_mean": 9}, "atoms_in_HSE06": {"orbital_that_takes_the_carrier": "By Löwdin's projections at x = 0.5 and one k-point, which can make like atoms differ, it has 58% on N7 (mostly p), 5% on N8 (mostly p) and 5% on N1 (mostly p), and 4% on the half of the atoms that is furthest from the defect.", "bonds_and_near_distances_that_change_most_Å_from_+1_to_0": ["N7–Be1 2.558 → 1.794", "N2–Be1 1.684 → 1.823", "N1–Be1 1.680 → 1.799", "Be1–N3 1.694 → 1.801", "Li1–N3 2.084 → 2.043", "Al1–N1 1.920 → 1.889"], "columns": "atom | place at x = 0, in Å from the defect's middle | move to x = 1, in Å | moments at x = 0 and 1, in μB | Bader charges likewise", "nearest_atoms": ["Li1 | -0.82 1.34 0.14 | 0.01 -0.02 0.00 | 0.08 0.08 | 0.88 0.88", "Be1 | 0.82 -1.34 -0.14 | -0.02 0.04 0.48 | 0.00 0.02 | 1.72 1.72", "N1 | 2.22 -0.43 -0.32 | 0.02 0.01 0.03 | -0.02 0.00 | -2.47 -2.47", "N2 | 0.74 -3.01 -0.33 | -0.02 0.00 0.03 | 0.03 0.09 | -2.44 -2.40", "N3 | -0.73 -0.68 -0.38 | -0.01 0.01 0.02 | 0.68 0.69 | -1.80 -1.80", "N4 | -2.43 2.35 -0.31 | 0.01 -0.01 0.00 | 0.18 0.14 | -2.31 -2.35", "N5 | 0.91 2.42 -0.39 | 0.01 0.00 0.00 | 0.66 0.66 | -1.84 -1.83", "N6 | -0.84 1.43 2.35 | 0.01 -0.01 0.01 | 0.61 0.64 | -1.89 -1.86", "N7 | 0.73 -1.28 2.42 | 0.01 0.00 -0.29 | -0.66 0.00 | -1.81 -2.48", "Al1 | 2.28 -0.39 -2.23 | -0.02 -0.01 0.06 | 0.00 0.00 | 2.48 2.48", "Al2 | -0.89 -0.41 2.79 | 0.08 -0.05 -0.06 | 0.00 0.03 | 2.48 2.48", "N8 | 0.73 -3.07 4.67 | 0.00 0.01 -0.02 | -0.04 0.00 | -2.45 -2.48"]}, "curves_in_HSE06": {"columns": "x | Q in u½Å | the cell's energy in eV above its own minimum, of Be_Al–Li_Al(+1) | of Be_Al–Li_Al(0). Brackets mark a point that the curve leaves out, as one charge's electrons are changing their state there or before it, and a dash one that wasn't obtained.", "points": ["-1.51 | -3.22 | 2.608 | (3.264)", "-1.11 | -2.37 | 1.401 | (2.029)", "-0.73 | -1.57 | 0.605 | (1.211)", "-0.38 | -0.81 | 0.158 | (0.746)", "0.00 | 0.00 | 0.000 | (0.572)", "0.25 | 0.54 | 0.063 | (0.619)", "0.50 | 1.07 | 0.233 | 0.387", "0.75 | 1.61 | 0.452 | 0.118", "1.00 | 2.14 | (0.591) | 0.000", "1.29 | 2.76 | (0.861) | 0.280", "1.40 | 3.01 | – | 0.642", "1.55 | 3.32 | – | 1.472", "1.68 | 3.59 | – | 2.689"]}, "host_crystal": {"primitive_cell_Å": ["3.1071 0.0000 0.0000", "-1.5536 2.6908 0.0000", "0.0000 0.0000 4.9789"], "supercell_matrix": [[-4, 0, 0], [1, -2, 2], [2, 5, 0]], "nearest_image_Å": 12.4, "means_over_directions_in_r²SCAN": {"optical_permittivity": 4.24, "static_permittivity": 8.23, "mean_longitudinal_optical_phonon_meV": 113}, "masses_of_one_band_and_valley_in_HSE06": {"electron": {"density_of_states": 0.3, "harmonic_mean": 0.3}, "hole": {"density_of_states": 1.6, "harmonic_mean": 0.64}}}, "notes_on_the_results": {"notes_with_values_in_HSE06_unless_they_name_another_method": ["This Be_Al–Li_Al(+1) lies 0.08 eV above the lowest that was found at that charge, and so is metastable. The level between the two charges' lowest states is at 0.43 eV from the valence band's edge.", "The search for starts, in HSE06 or r²SCAN, met a state well under its own lowest Be_Al–Li_Al(+1), at this charge or another, in which the host had rearranged further or another defect had formed. That state wasn't taken as a start.", "Be_Al–Li_Al(+1) has opposed moments, and may be a broken-symmetry stand-in for its true spin state.", "In the search for starts Be_Al–Li_Al(0) had another spin within 0.1 eV, so its spin is undecided.", "In HSE06, DD-r²SCAN, HISS and r²SCAN Be_Al–Li_Al(0) changes its electronic state on the way to the conduction band, probably as its remaining hole hops to the carrier's atom. Its curve is extended from before that change.", "In HSE06 the curves leave out one or more points at or between the minima, from where the energy or slope breaks from their trend, so barriers beyond that are less sure.", "In DD-r²SCAN and HISS the carrier changes its orbital on the defect between the minima. The curves keep to one orbital, so barriers beyond that change are less sure.", "In r²SCAN the level lies outside the gap, so one of the two charges would give up its carrier to a band.", "In r²SCAN the level stops moving along the line before it reaches the conduction band. An excited state, which an extended curve may follow, or other motions could still take it there, so this doesn't show that electrons are captured slowly."]}, "run_times": ["HSE06 relaxation and search for lower electronic states in our DFT code, 4 runs (160 atoms): 23 to 32 s each on one H100.", "HSE06 in our DFT code: both charges' relaxations, the points of both curves, and the searches for lower electronic states (160 atoms): 201 s on one H100.", "HSE06 relaxation of the perfect supercell, and band edges in the primitive cell, in our DFT code (160 atoms): 16 s on one H200.", "HSE06 electron–phonon couplings with the band edges in our DFT code (160 atoms): 101 s on one H100.", "DD-r²SCAN in our DFT code: both charges' relaxations, the points of both curves, and the searches for lower electronic states (160 atoms): 368 s on one H100.", "DD-r²SCAN relaxation of the perfect supercell, and band edges in the primitive cell, in our DFT code (160 atoms): 17 s on one H200.", "HISS in our DFT code: both charges' relaxations, the points of both curves, and the searches for lower electronic states (160 atoms): 273 s on one H100.", "HISS relaxation of the perfect supercell, and band edges in the primitive cell, in our DFT code (160 atoms): 34 s on one H200.", "r²SCAN in our DFT code: both charges' relaxations, the points of both curves, and the searches for lower electronic states (160 atoms): 703 s on 32 vCPUs (Intel Xeon 6975P-C).", "r²SCAN relaxation of the perfect supercell, and band edges in the primitive cell, in our DFT code (160 atoms): 12 s on one H200."]}